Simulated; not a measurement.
{"formula": "KLaS2", "space_group": "R-3m", "property": "effective masses", "method": {"name": "r²SCAN+rVV10 without spin–orbit coupling or phonons, as the bare bands' conductivity masses, averaged over each edge's carriers at 300 K", "program": "The DFT code and BoltzTraP2 26.3.1", "known_error": "In our tests against HSE06 with spin–orbit coupling, r²SCAN's mean masses were 8% off for the electrons of 12 semiconductors and 13% off for the holes of nine, which were mostly too light."}, "notes": ["A carrier's mass is the harmonic mean over directions.", "The distance to the next band is the least at one k-point, among the states within 0.1 eV of the edge.", "Spin–orbit coupling splits a degenerate valence top, and can make the holes' density-of-states mass lighter.", "Coordinates of k are in the reciprocal axes of the conventional cell.", "The remaining notes are on the crystal's structure and ground state.", "The gap in r²SCAN+rVV10 is typically 20 to 30% too narrow, by our tests."], "values": {"electron_mass_mₑ": 0.69, "electron_masses_by_direction_mₑ": {"in the ab plane": 0.69, "along c": 0.7}, "electron_density_of_states_mass_mₑ": 1.6, "effective_density_of_conduction_states_at_300_K_per_cm3": 5.2e+19, "conduction_bottom_at": "zone-boundary point k = (0, 0.5, 1)", "distance_to_the_next_conduction_band_eV": 1.15, "hole_mass_mₑ": 1.8, "hole_masses_by_direction_mₑ": {"in the ab plane": 1.4, "along c": 4.0}, "hole_density_of_states_mass_mₑ": 3.1, "effective_density_of_valence_states_at_300_K_per_cm3": 1.4e+20, "valence_top_at": "Γ", "distance_to_the_next_valence_band_eV": 0.0}, "structure": {"cell": {"a": 4.273, "c": 21.747}, "sites": [["K", "3a", 0, 0, 0], ["La", "3b", 0, 0, 0.5], ["S", "6c", 0, 0, 0.2374]], "relaxed_in": "r²SCAN+rVV10", "starting_structure": "a measured one from the Crystallography Open Database"}, "ground_state": {"method": "r²SCAN+rVV10", "program": "dft", "energy_above_hull_meV_per_atom": 0, "magnetic_order": "none"}, "notes_on_the_results": {"notes": ["Two bands meet at the valence top."]}, "run_times": {"this_property": ["r²SCAN+rVV10 single point with band energies, 6 runs (4 atoms, 108 k-points): from 6 s (bands at 58 k-points) to 12 s (bands at 320 k-points) on 4 vCPUs (AMD EPYC), summing to 56 s.", "BoltzTraP2, band interpolation and Boltzmann transport (4 atoms, 4 bands, 640 irreducible k-points): 30 s on 4 vCPUs (Intel Xeon).", "Together these used 5.7 vCPU-minutes."]}}